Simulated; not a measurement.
{"formula": "Ti4CrFe3", "space_group": "P4/mmm", "property": "orbital make-up of the electronic states", "method": {"name": "r²SCAN, with Löwdin's projections of the states", "program": "our DFT code", "known_error": "In our tests on 61 crystals, our DFT code and VASP agreed within 0.05 eV on a centre and 1 point on a share nine times in ten, but another choice of orbitals often changes a share by 10 to 60% of itself, and typically moves a centre by 0.1 eV, or by 0.3 for an early metal's d and 0.7 for a metal's p."}, "notes": ["Our DFT code projects the states on free atoms' orbitals, made orthogonal by Löwdin's method, and our own script averages over energy, so counts and shares are approximate.", "A shell's centre is the mean energy of the middle 80% of its filled states, over all its element's atoms, and its marks are the means around their 10% and 90% points. Its count includes its share of the bonds, so a formally empty shell has one too.", "Energies are from the Fermi level, and states are counted down to −12 eV, or −17 for Ti 3d and Cr 3d. A shell may have gaps between its marks, so its centre is a mean and needn't be a level. Weight in a distant band can pull a mark far out, and the centre too.", "Densities of states are of both spins, and are converged to about 5%, except beside narrow peaks and in dips. Those at the Fermi level are averaged over about 0.1 eV, so beside a steep edge they take in its tail.", "The rest of the states lies in shells that aren't named, such as most elements' outer s, or in no orbital, as between the atoms. Most metals' empty p shells aren't projected on, so their neighbours' counts and shares take in part of that weight.", "The remaining notes are on the crystal's structure and ground state.", "r²SCAN puts the magnetic metals Cr, Fe and Co too low in energy beside many of their compounds, so one that has been made can seem unstable, most of all where that element is among its competing phases.", "r²SCAN can give a metal moments that are too large, or that the real one lacks, and can choose the wrong order."], "structure": {"cell": {"a": 2.956, "c": 12.007}, "sites": [["Ti", "2g", 0, 0, 0.1335], ["Ti", "2g", 0, 0, 0.3777], ["Cr", "1c", 0.5, 0.5, 0], ["Fe", "1d", 0.5, 0.5, 0.5], ["Fe", "2h", 0.5, 0.5, 0.2567]], "relaxed_in": "r²SCAN", "starting_structure": "a calculated one from the Alexandria database"}, "values": {"filled_shells": {"Ti 3d": {"electrons_per_atom": 2.9, "centre_eV": -2.07, "lower_mark_eV": -3.6, "upper_mark_eV": -0.7}, "Cr 3d": {"electrons_per_atom": 5.2, "centre_eV": -1.6, "lower_mark_eV": -3.0, "upper_mark_eV": -0.5}, "Fe 3d": {"electrons_per_atom": 7.0, "centre_eV": -1.86, "lower_mark_eV": -3.2, "upper_mark_eV": -0.9}}, "states_at_the_fermi_level_per_eV_per_atom": 0.5, "mean_states_per_eV_per_atom_in_ranges_from_the_fermi_level": {"−1.5 to 0 eV": 1.31, "−0.3 to 0 eV": 0.57, "0 to 0.3 eV": 0.33, "0 to 1.5 eV": 1.02}, "shares_at_the_fermi_level_percent": {"Ti 3d": 41, "Cr 3d": 22, "Fe 3d": 18, "the rest": 20}, "states_at_the_fermi_level_per_eV_per_atom_of_its_element": {"Ti 3d": 0.41, "Cr 3d": 0.88, "Fe 3d": 0.24}}, "ground_state": {"method": "r²SCAN", "program": "our DFT code", "energy_above_hull_meV_per_atom": 34, "magnetic_order": "antiferromagnetic"}, "notes_on_the_results": {"notes": ["Within 1.5 eV of the Fermi level the density of states, per eV and atom and averaged over about 0.1 eV, is highest (2.52) at −1.25 eV. It stays above half of that from −2.28 to −0.78 eV, which reaches beyond those 1.5 eV. Within 1.5 eV of the Fermi level it is lowest (0.27) at +0.30 eV."]}, "run_times": {"this_property": ["Our DFT code, r²SCAN single point with density of states (16 atoms, 432 k-points, 1,452-point k-mesh for the density of states, spin-polarised): 71 s on 16 vCPUs (AMD EPYC)."]}}